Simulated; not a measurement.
{"formula": "Cu2AuSn4", "space_group": "R-3m", "property": "Mössbauer parameters", "of": {"nucleus": "197Au"}, "method": {"name": "r²SCAN", "program": "dft", "known_error": "Those of linear gold(I) were 11 to 38% too small, and those of square-planar gold(III) up to 1.9 mm/s off, most of all where the measured one is near zero."}, "notes": ["Spin–orbit coupling is left out, which can move the gradients at and beside Au and Sn. In our tests it moved some heavy elements' by next to nothing, and Bi's in Bi₂Se₃ by over half.", "The line was fitted to shifts from −1.47 to +2.45 mm/s, so one outside that range may be further off.", "The remaining notes are on the crystal's structure and ground state.", "r²SCAN puts grey tin, the reference for Sn, about 0.1 eV per atom too far below white tin, the metal (against the real difference in Mehl et al., arXiv:2010.07168). So a metal's formation energy can be about 0.1 eV too high for each Sn atom, as our fit to measured intermetallics also finds, with a wide scatter. That changes its energy above the hull only where elemental Sn is a competing phase."], "structure": {"cell": {"a": 4.37, "c": 26.925}, "sites": [["Cu", "6c", 0, 0, 0.0988], ["Au", "3a", 0, 0, 0], ["Sn", "6c", 0, 0, 0.2009], ["Sn", "6c", 0, 0, 0.3843]], "relaxed_in": "r²SCAN", "starting_structure": "a calculated one from the Alexandria database"}, "values": {"sites": {"Au": {"isomer_shift_mm_per_s": null, "quadrupole_splitting_mm_per_s": -1.19, "Vzz_1e21_V_per_m2": -11.2, "asymmetry": 0, "Vzz_axis": "along c (towards a neighbouring Cu)"}}}, "ground_state": {"method": "r²SCAN", "program": "dft", "energy_above_hull_meV_per_atom": 35, "magnetic_order": "none"}, "notes_on_the_results": {"notes": ["The parameters are for atoms at rest. Velocities are for the γ ray of 77.3 keV. The splitting has the sign of eQVzz, for the ground level's tabulated quadrupole moment Q of +547 mb (Stone, IAEA, INDC(NDS)-0833, 2021).", "At Au the isomer shift comes out as +3.24 mm/s.", "By Löwdin's projections in the DFT code, Au's d orbitals hold 9.62 electrons, and dxy + dx²−y² − (dxz + dyz)/2 − dz² is −0.01, with z along the axis of Vzz. These counts move charge from anions to cations, so they compare only between sites with like neighbours, and to about 0.03 electron. A positive imbalance makes Vzz more positive, but uneven p orbitals, which aren't counted, often outweigh it.", "The isomer shift is against a source in Pt, from the density at the nucleus by a straight line that is fitted to the measured shifts of 12 sites. It misses those by nearly a fifth of their range, so the shift isn't given as a value."]}, "run_times": {"this_property": ["r²SCAN single point with electric field gradients (7 atoms, 2,700 k-points): 82 s on 4 vCPUs (Intel Xeon).", "r²SCAN single point with electric field gradients on a coarser k-mesh as a check (7 atoms, 1,350 k-points): 49 s on 4 vCPUs (Intel Xeon).", "r²SCAN single point (7 atoms, 722 k-points): 28 s on 4 vCPUs (AMD EPYC).", "Together these used 11 vCPU-minutes."]}}